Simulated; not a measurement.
{"formula": "Cr2AlC", "space_group": "P6_3/mmc", "property": "phonon-limited electrical resistivity", "method": {"name": "An attempt at harmonic phonons and their coupling to the electrons by linear response in r²SCAN, without spin–orbit coupling, and then at the Boltzmann equation, whose result our own script scales to the converged plasma energy", "program": "dft", "known_error": "In our tests it gave 0.35 to 1.6 times the measured resistivities of 37 compounds, and typically 0.85 times."}, "notes": ["Spin fluctuations are left out, and if they are strong here they would add to the resistivity.", "The remaining notes are on the crystal's structure and ground state.", "r²SCAN can give a metal moments that are too large, or that the real one lacks, and can choose the wrong order."], "caution": "Some of these results are doubtful; see the notes after them.", "values": {"resistivity_300K_microohm_cm": null}, "structure": {"cell": {"a": 2.852, "c": 12.795}, "sites": [["Cr", "4f", "1/3", "2/3", 0.5857], ["Al", "2c", "1/3", "2/3", 0.25], ["C", "2a", 0, 0, 0]], "relaxed_in": "r²SCAN", "starting_structure": "a calculated one from the Materials Project"}, "measured": ["The measured resistivity is 74 μΩ cm, at room temperature (quoted on the web site research.coe.drexel.edu).", "A measured resistivity includes scattering by defects, and in a magnet by spins."], "ground_state": {"method": "r²SCAN", "program": "dft", "energy_above_hull_meV_per_atom": 0, "magnetic_order": "antiferromagnetic"}, "notes_on_the_results": {"notes": ["No value is given. The ground state has moments, which a run in PBEsol didn't keep, and this calculation is of the crystal without them.", "The run's numbers follow all the same. They may be far off.", "The DFT code relaxed the crystal again in r²SCAN, where its volume is 3.3% smaller. Linear response gave its harmonic phonons and their coupling to the electrons, on a mesh that stands for a supercell 11 Å wide. The electrons' smearing of 0.4 eV, with which the phonons were calculated, can hide a weak charge-density wave.", "By the Boltzmann equation, phonons give a perfect crystal 14.2 μΩ cm at 300 K, as the inverse of its mean conductivity. It is 10.8 in the plane of a and b, and 38.0 along c.", "Carriers, in r²SCAN: a plasma energy of 3.99 eV, 0.66 states per eV per atom at the Fermi level, and a root mean square speed of 0.32 × 10⁶ m/s. The plasma energy is a root mean square over directions. It is 4.59 in the plane of a and b, and 2.39 along c.", "Scattering: λ = 0.23, and λ_tr = 0.24 with each collision counted by how much it turns the current. Half of λ_tr comes from phonons under 34.1 meV. The lifetime, by Drude's formula, is 21.6 fs.", "In μΩ cm, the resistivity is 1207 λ_tr over the square of the plasma energy in eV, times 0.81 for how fully 300 K excites the phonons, and times 0.97 for the rest: the current favours the states that scatter least, and the bands change within kT of the Fermi level. With only the temperature and the phonons' excitation changed, as in Ziman's formula, it rises by 0.455% per K at 300 K, and falls to 0.8 μΩ cm at 77 K, where that formula errs high. Half of the resistivity at 77 K comes from phonons under 27.9 meV.", "The mean free path, weighted by the current, is 7.39 nm. A square wire 8 nm wide along a, the best of three directions at right angles, would have 17.6 μΩ cm, if its walls scatter every electron diffusely. Wires in other directions may differ: in our two tests on cubic metals, they gave up to 7% more in NiAl, and about twice as much in ReO₃.", "By Drude's formula, the resistivity is scaled from the plasma energy on the Fermi surface's mesh to the converged one. The mean free path isn't scaled, and its change with the mesh isn't given. With an eighth of the points on the mesh for the Fermi surface, the resistivity comes out 1% higher, and the wire's differs by 5%. The full mesh's density of states is within 3% of the converged one. The phonons' own mesh wasn't refined. The phonons were calculated directly at only some of the wavevectors that would double the primitive cell, so an instability there could be missed. They are only interpolated at q = (0, 0, 0.5) and q = (0.5, 0, 0.5) in the reciprocal axes of the cell that is given.", "The remaining notes are on the crystal's structure and ground state.", "In its magnetic order, a distortion strains the crystal by up to 0.2% and shifts atoms by up to 0.04 Å, which is averaged out in the structure that is given."]}, "run_times": {"this_property": ["r²SCAN single point, 2 runs (8 atoms): 6 s (128 k-points) and 11 s (1,296 k-points) on 4 vCPUs (AMD EPYC).", "r²SCAN relaxation (8 atoms, 507 k-points, 6 steps): 12 s on 4 vCPUs (AMD EPYC).", "r²SCAN DFPT electron–phonon coupling with its ground state, Boltzmann resistivity and Eliashberg equations (8 atoms, 432 k-points, 16-point q-mesh, 8,192-point fine k- and q-mesh): 32 min on 16 vCPUs (AMD EPYC).", "Together these used 8.5 vCPU-hours."]}}